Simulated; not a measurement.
{"formula": "TiNbV", "space_group": "P4/nmm", "property": "plasma frequency and Fermi velocity", "method": {"name": "r²SCAN", "program": "The DFT code and BoltzTraP2 26.3.1", "known_error": "In our tests on 28 metals, its plasma frequencies missed the measured ones by 13% in the median and were mostly too high, most of all in the magnets Fe and FeSn, at 1.7 and 2.6 times the measured."}, "notes": ["BoltzTraP2 interpolated the bands from 192 irreducible k-points. The sums over the Fermi surface are at 300 K, without spin–orbit coupling. The plasma frequency is Drude's, unscreened. All electrons are taken to have one mean free path λ, which isn't calculated. Correlations that make electrons heavier are left out.", "These are the figures of the magnetic order that is given, and can change much with that order.", "The remaining notes are on the crystal's structure and ground state.", "r²SCAN can give a metal moments that are too large, or that the real one lacks, and can choose the wrong order.", "r²SCAN's large moments on V made several metals' volumes over 5% too large in our tests."], "structure": {"origin_choice": 2, "cell": {"a": 3.266, "c": 9.347}, "sites": [["Ti", "2c", 0.25, 0.25, 0.2373], ["Nb", "2c", 0.25, 0.25, 0.5826], ["V", "2c", 0.25, 0.25, 0.9327]], "relaxed_in": "r²SCAN", "starting_structure": "a calculated one from the Alexandria database"}, "values": {"plasma_frequency_eV": 4.18, "rms_fermi_velocity_1e5_m_per_s": 3.27, "resistivity_times_mean_free_path_1e-16_ohm_m2": 10.0, "lowest_plasma_frequency_eV": 2.17, "highest_plasma_frequency_eV": 4.89, "resistivity_times_mean_free_path_along_best_axis_1e-16_ohm_m2": 7.44, "resistivity_times_mean_free_path_along_worst_axis_1e-16_ohm_m2": 32.9}, "ground_state": {"method": "r²SCAN", "program": "dft", "energy_above_hull_meV_per_atom": 68, "magnetic_order": "antiferromagnetic"}, "notes_on_the_results": {"notes": ["The plasma frequency is 4.89 eV in the ab plane and 2.17 along c, with a root mean square of 4.18. On their own k-mesh, these sums have 1.04 states per eV and atom at the Fermi level.", "The resistivity times λ is 7.44 × 10⁻¹⁶ Ω m² in the ab plane and 32.9 along c, with a harmonic mean of 10.0."]}, "run_times": {"this_property": ["r²SCAN single point with band energies (6 atoms, 864 k-points, bands at 84 k-points, spin-polarised): 55 s on 4 vCPUs (Intel Xeon).", "r²SCAN single point with band energies, 2 runs (6 atoms, 864 k-points, spin-polarised): 12 s (bands at 192 k-points) and 20 s (bands at 320 k-points) on 16 vCPUs (AMD EPYC).", "BoltzTraP2, band interpolation and Boltzmann transport, 2 runs (6 atoms, 18 bands): 8 s (84 irreducible k-points) and 8 s (192 irreducible k-points) on 4 vCPUs (AMD EPYC).", "Together these used 13 vCPU-minutes."]}}